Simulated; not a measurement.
{"formula": "Ti3O5", "space_group": "C2/c", "property": "magnetic ordering temperature, exchange couplings and magnons", "method": {"name": "r²SCAN+U (U = 1.4 eV on Ti) fit to collinear orders' energies, with a classical Monte Carlo", "program": "The DFT code and UppASD 6.0.2", "known_error": "On oxides and fluorides with a U it was mostly too low, and came within a quarter of the measured ordering temperature for 7 of 9 in our first test but only 1 of 11 in a second, where it gave 0.1 to 2 times the measured one, and it was far too high for a ferromagnetic iodide."}, "notes": ["These values belong to the calculated collinear order, which may well not be the real one, and another order would have others.", "The couplings are from the energies of collinear orders, with the relaxed crystal held. 25 runs were made, in cells of up to 32 atoms. The k-meshes have 120 to 240 points.", "The model leaves out anisotropy, which can hold a collinear order against a small gain.", "The Curie–Weiss temperature is much rougher than an ordering temperature, and can have the wrong sign where couplings compete.", "A coupling's neighbours are the number of such pairs that an atom of its first site has, on average.", "With the same couplings, quantum spins S would have mean-field and Curie–Weiss temperatures (S + 1)/S times as large as these classical ones.", "With a U the couplings and magnons may still be too strong. Classical spins order too low, which can hide that in the temperature.", "An element's sites are numbered as they come in the structure.", "The remaining notes are on the crystal's structure and ground state.", "r²SCAN+U can choose the wrong magnetic order, or give one to a crystal that really has none.", "A U can give moments to a compound with one d electron that really has none, as it does the metal SrVO₃, and VO₂, whose ions really pair."], "caution": "Some of these results are doubtful; see the notes after them.", "values": {"curie_temperature_K": null, "mean_field_temperature_K": null, "curie_weiss_temperature_K": 55, "model_keeps_the_order": false, "magnon_bandwidth_meV": null, "mean_spins_with_what_they_induce_μB": {"Ti2": 1.0}, "chief_couplings": [{"pair": "Ti2–Ti2", "distance_Å": 2.9, "neighbours": 1, "J_meV": -1.33}, {"pair": "Ti2–Ti2", "distance_Å": 3.36, "neighbours": 1, "J_meV": -0.9}, {"pair": "Ti2–Ti2", "distance_Å": 3.44, "neighbours": 2, "J_meV": 4.36}, {"pair": "Ti2–Ti2", "distance_Å": 3.6, "neighbours": 2, "J_meV": 5.34}, {"pair": "Ti2–Ti2", "distance_Å": 4.46, "neighbours": 1, "J_meV": 0.3}, {"pair": "Ti2–Ti2", "distance_Å": 5.36, "neighbours": 1, "J_meV": 0.27}, {"pair": "Ti2–Ti2", "distance_Å": 5.45, "neighbours": 1, "J_meV": -1.83}, {"pair": "Ti2–Ti2", "distance_Å": 5.6, "neighbours": 1, "J_meV": -0.72}, {"pair": "Ti2–Ti2", "distance_Å": 5.6, "neighbours": 2, "J_meV": 0.37}, {"pair": "Ti2–Ti2", "distance_Å": 5.69, "neighbours": 2, "J_meV": 0.16}, {"pair": "Ti2–Ti2", "distance_Å": 5.78, "neighbours": 2, "J_meV": 0.25}, {"pair": "Ti2–Ti2", "distance_Å": 5.83, "neighbours": 2, "J_meV": -0.19}, {"pair": "Ti2–Ti2", "distance_Å": 5.99, "neighbours": 1, "J_meV": -2.17}]}, "structure": {"cell": {"a": 10.406, "b": 5.056, "c": 7.191, "beta": 112.79}, "sites": [["Ti", "4a", 0, 0, 0], ["Ti", "8f", 0.1324, 0.4899, 0.227], ["O", "4e", 0, 0.1877, 0.25], ["O", "8f", 0.0744, 0.3348, 0.942], ["O", "8f", 0.1849, 0.147, 0.6538]], "relaxed_in": "r²SCAN+U (U = 1.4 eV on Ti)", "starting_structure": "a measured one from the Crystallography Open Database"}, "ground_state": {"method": "r²SCAN+U", "program": "dft", "energy_above_hull_meV_per_atom": 5, "magnetic_order": "ferromagnetic", "kind_of_order_is_decided_in_this_method": false}, "notes_on_the_results": {"notes": ["They are fitted to E = −Σ J e·e over pairs of unit vectors, so a positive J favours parallel spins. There are 16 couplings, out to 6.0 Å, which take in those of longer bonds. Of the couplings, 3 are too small to tell from none, and taken as none. The fit misses the energies by 0.19 meV per spin, where those energies span 23 meV per spin. In this method it is a metal, whose couplings can reach much further than these cells show, so the fit is rougher than an insulator's. One of the orders lies 4.1 meV per spin below the calculated order.", "All of one atom's couplings add up to: Ti2 +14.2 meV.", "Cooled in UppASD, the model ends in another collinear order, 3.9 meV per spin below this order. That gain is 35.6% of the cooled state's energy. In that state the Ti2–Ti2 pairs at 5.60 Å that are parallel in this order have a mean cosine of −1.00, and the Ti2–Ti2 pairs at 5.99 Å that are parallel in this order have a mean cosine of −1.00.", "In a classical Monte Carlo (UppASD) the cooled state orders at 57 K, against 85 K in mean field. Since that state isn't the collinear order that was calculated, neither of its temperatures is given as a value. Moments this small change their size as they turn, which the model leaves out, so the temperatures may be wrong by a factor of two or more.", "The remaining notes are on the crystal's structure and ground state.", "The crystal lies 5 meV per atom above another structure of this formula, one from the Materials Project in space group C2/m.", "The magnetic order is undecided, since the lowest states are too close to rank with confidence."]}, "run_times": {"this_property": ["r²SCAN+U single point, 25 runs (spin-polarised): from 16 s (16 atoms, 240 k-points) to 3.7 min (32 atoms, 120 k-points) on 16 vCPUs (AMD EPYC), summing to 43 min.", "UppASD, classical Heisenberg Monte Carlo temperature scan with the model's ground state (4 spins and 38 couplings per cell, supercells of some thousands of spins): 19 s on 16 vCPUs (Intel Xeon).", "Together these used 12 vCPU-hours."]}}